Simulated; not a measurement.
{"formula": "HgCdSe2", "space_group": "P-4m2", "property": "band gap", "method": {"name": "HSE06, without phonons or spin–orbit coupling, but for the values that name the coupling", "program": "dft"}, "notes": ["The change that spin–orbit coupling makes to the gap is from HSE06 made self-consistent with it.", "In our tests on 16 gaps under 4 eV, HSE06 with the coupling was 0.2 eV narrower than measured on average, and it can be 1 eV narrower in an ionic crystal."], "structure": {"cell": {"a": 4.336, "c": 6.105}, "sites": [["Hg", "1a", 0, 0, 0], ["Cd", "1c", 0.5, 0.5, 0.5], ["Se", "2g", 0, 0.5, 0.2529]], "relaxed_in": "r²SCAN+rVV10", "starting_structure": "a calculated one from the Materials Project"}, "values": {"band_gap_eV": 0.64, "gap_type": "direct", "valence_top_at": "Γ", "conduction_bottom_at": "Γ", "least_direct_gap_eV": 0.64, "band_gap_with_spin_orbit_eV": 0.52, "least_direct_gap_with_spin_orbit_eV": 0.52}, "ground_state": {"method": "r²SCAN+rVV10", "program": "dft", "energy_above_hull_meV_per_atom": 17, "band_gap_eV": 0.14, "band_gap_with_spin_orbit_eV": 0.0, "magnetic_order": "none"}, "notes_on_the_results": {"on_the_method": {"known_error": "In our tests on 27 semiconductors to which it gave under 1 eV, HSE06 missed the measured gap by 0.2 eV on average."}}, "run_times": {"this_property": ["HSE06 single point (4 atoms, 180 k-points): 15 s on 16 vCPUs (AMD EPYC).", "HSE06 single point with band energies (4 atoms, 180 k-points, bands at 5 k-points): 34 s on 16 vCPUs (AMD EPYC).", "HSE06+SOC single point (4 atoms, 180 k-points): 65 s on 16 vCPUs (AMD EPYC).", "HSE06+SOC single point with band energies (4 atoms, 180 k-points, bands at 5 k-points): 3.7 min on 16 vCPUs (AMD EPYC).", "Together these used 90 vCPU-minutes."]}}